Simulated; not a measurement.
{"material": "monolayer ZrS₃ on 1T-TaS₂", "family": "contacts to monolayer semiconductors", "design": {"channel": "ZrS3", "contact": "1T-TaS2", "face": null}, "system": "monolayer ZrS₃ on 1T-TaS₂", "channel": "ZrS₃", "contact": "1T-TaS₂", "contact_structure": "1T", "contact_face": "(0001)", "method": "One unstrained sheet on a slab of the contact, relaxed in r²SCAN+rVV10 by our DFT code, with 0.1 eV of Gaussian smearing, from a structure that the learned potential PET-MAD had chosen and relaxed. The Fermi level and the electrostatic potential are from r²SCAN+rVV10 single points in our DFT code. The work of separation is from r²SCAN+rVV10 single points on the whole and its two parts, in our DFT code. The free sheet's HSE06 band edges, from our DFT code, with corrections for spin–orbit coupling and the k-mesh from r²SCAN+rVV10 in VASP 6.6.1 (our patched build), are placed by the electrostatic potential at the sheet's innermost atoms. The values are the cells' weighted mean. The contact's top face has distorted and its underside hasn't, so the change in the vacuum level is counted from that top face, with the sheet removed and the contact's atoms left in place. That face's work function is from a single point on each bare slab, in r²SCAN+rVV10 in our DFT code, and wasn't checked against experiment.", "check_against_measurements": {"summary": "Against published spectra of 18 monolayers on clean conductors (such as those of Bruix et al.), hole barriers were 0.20 eV off (root mean square, and 0.64 at worst), and the change from one channel to another 0.13 eV off, while three monolayer transistors' electron barriers (Xing et al. and Liu et al.) were 0.16 to 0.63 eV under the calculated ones. The change from one contact to another is much less sure: in those spectra it was 0.23 eV off, no better than predicting no change (0.20), and in devices, mostly of thicker flakes that were calculated as one sheet, it was 0.34 eV off against 0.42, a gain that rests on one laboratory's series, with only 5 of 14 large calculated changes measured at half their size or more. One more measured contact gave no result, as its relaxation didn't settle. A later comparison, with one spectrum each of MoSSe, WSSe, PtTe₂, phosphorene, arsenene and PbI₂ (such as that of Sakano et al.), was worse: their hole barriers were 0.38 eV off (0.73 for phosphorene), and a change of channel 0.41 eV, against 0.73 for predicting none. Beyond those, only the dichalcogenides of Mo and W, PtSe₂, InSe and GaSe were compared. The other properties, the metallic compounds and most of the other contacts weren't.", "properties": {"electron barrier": {"bar": "missed, with an error of 0.23 eV in a change of contact in spectra, against 0.20 for predicting no change, though it met the bar in devices and, over all the spectra, for a change of channel", "least_change_taken_as_resolved": "0.45 eV"}, "hole barrier": {"bar": "missed, with an error of 0.23 eV in a change of contact in spectra, against 0.20 for predicting no change, though it met the bar in devices and, over all the spectra, for a change of channel", "least_change_taken_as_resolved": "0.45 eV"}}, "failed": {"a barrier's change between two contacts, against spectra": "an error in a change of 0.23 eV, against a bar of 0.40 and 0.20 for predicting no change, though it beat that against devices"}}, "limits": "This is an ideal, clean and static contact to an undoped sheet, unlike a metal that is evaporated straight onto one. The free sheet's edges are moved rigidly, which leaves out the contact's screening of the gap and the mixing of their states. Barriers read from transistors can be far lower. Only pure Fe, Co and Ni have spin, and no charge density wave is looked for, though a contact's free top layer can relax into one. The sheet can shift one thin slab's work function by up to about 0.3 eV.", "definitions": "The electron barrier is the sheet's conduction edge less the Fermi level, and the hole barrier the Fermi level less its valence edge. The spacing is between the two facing planes of atoms. The work of separation parts the two without letting either relax.", "free_sheet": {"structure": "ZrSe₃ type", "lattice_A": [3.635, 5.155], "ionisation_energy_eV": 6.634, "electron_affinity_eV": 4.61}, "values": {"electron_barrier_eV": 0.656, "hole_barrier_eV": 1.368, "work_function_of_slab_underside_eV": 5.198, "work_function_of_bare_top_face_eV": 5.353, "vacuum_level_change_on_adding_sheet_eV": -0.095, "rigid_work_of_separation_J_per_m2": 0.276, "spacing_between_outer_planes_A": 3.285}, "cells": [{"contact_thickness": "2 layers", "contact_strains": [0.0303, -0.0018], "area_A2": 131.15, "weight": 1, "values": {"electron_barrier_eV": 0.656, "hole_barrier_eV": 1.368, "work_function_of_slab_underside_eV": 5.198, "work_function_of_bare_top_face_eV": 5.353, "vacuum_level_change_on_adding_sheet_eV": -0.095, "rigid_work_of_separation_J_per_m2": 0.276, "spacing_between_outer_planes_A": 3.285}, "largest_force_eV_per_A": 0.024, "structure_from_learned_potential": {"cell_A": [[-7.269, 5.155, 0.0], [-10.904, -10.31, 0.0], [0.0, 0.0, 32.541]], "symbols": ["Zr", "Zr", "S", "S", "S", "S", "S", "S", "Zr", "Zr", "S", "S", "S", "S", "S", "S", "Zr", "Zr", "S", "S", "S", "S", "S", "S", "Zr", "Zr", "S", "S", "S", "S", "S", "S", "Zr", "Zr", "S", "S", "S", "S", "S", "S", "Zr", "Zr", "S", "S", "S", "S", "S", "S", "Zr", "Zr", "S", "S", "S", "S", "S", "S", "S", "S", "S", "S", "S", "S", "S", "S", "S", "S", "S", "S", "S", "Ta", "Ta", "Ta", "Ta", "Ta", "Ta", "Ta", "Ta", "Ta", "Ta", "Ta", "Ta", "Ta", "S", "S", "S", "S", "S", "S", "S", "S", "S", "S", "S", "S", "S", "S", "S", "S", "S", "S", "S", "S", "S", "S", "S", "S", "S", "S", "Ta", "Ta", "Ta", "Ta", "Ta", "Ta", "Ta", "Ta", "Ta", "Ta", "Ta", "Ta", "Ta", "S", "S", "S", "S", "S", "S", "S", "S", "S", "S", "S", "S", "S"], "positions_A": [[-14.725, -4.878, 23.95], [-12.915, -2.295, 21.175], [-14.718, -3.314, 19.575], [-12.912, -3.849, 25.527], [-14.745, -1.252, 19.604], [-12.914, -0.76, 25.536], [-14.73, -2.3, 23.032], [-12.908, 0.278, 22.093], [-11.094, -4.879, 23.953], [-9.276, -2.297, 21.186], [-11.076, -3.319, 19.594], [-9.282, -3.851, 25.532], [-11.107, -1.256, 19.611], [-9.273, -0.758, 25.54], [-11.095, -2.301, 23.041], [-9.273, 0.276, 22.1], [-11.092, 0.275, 23.969], [-9.274, 2.851, 21.186], [-11.076, 1.815, 19.608], [-9.275, 1.306, 25.541], [-11.101, 3.877, 19.602], [-9.267, 4.4, 25.532], [-11.089, 2.852, 23.048], [-9.272, 5.43, 22.084], [-7.46, -4.88, 23.962], [-5.638, -2.3, 21.185], [-7.442, -3.318, 19.59], [-5.646, -3.85, 25.539], [-7.472, -1.256, 19.622], [-5.633, -0.755, 25.539], [-7.455, -2.302, 23.047], [-5.635, 0.275, 22.095], [-7.453, 0.276, 23.969], [-5.635, 2.852, 21.178], [-7.443, 1.806, 19.618], [-5.635, 1.309, 25.537], [-7.466, 3.868, 19.596], [-5.636, 4.399, 25.526], [-7.451, 2.852, 23.043], [-5.638, 5.431, 22.077], [-3.817, 0.277, 23.962], [-2.006, 2.854, 21.162], [-3.818, 1.814, 19.587], [-2.0, 1.309, 25.531], [-3.834, 3.876, 19.579], [-2.007, 4.396, 25.525], [-3.814, 2.853, 23.033], [-2.005, 5.433, 22.076], [-0.184, 0.277, 23.953], [1.624, 2.856, 21.166], [-0.183, 1.826, 19.573], [1.631, 1.308, 25.526], [-0.199, 3.888, 19.58], [1.623, 4.394, 25.528], [-0.189, 2.854, 23.028], [1.63, 5.434, 22.084], [-9.556, -7.101, 16.106], [-12.916, -7.578, 16.17], [-4.804, -3.484, 16.106], [-8.162, -3.99, 16.129], [-11.633, -4.346, 16.214], [-14.865, -4.664, 16.183], [-0.036, 0.001, 16.224], [-3.401, -0.328, 16.092], [-6.865, -0.78, 16.19], [-10.13, -1.092, 16.164], [-13.427, -1.524, 16.29], [-5.459, 2.444, 16.238], [-8.722, 2.036, 16.315], [-9.928, -4.976, 14.729], [-13.27, -5.713, 14.718], [-5.091, -1.329, 14.722], [-8.529, -2.086, 14.703], [-11.702, -2.342, 14.688], [-14.855, -2.616, 14.678], [-11.024, -8.492, 14.66], [-3.777, 1.791, 14.707], [-7.028, 1.211, 14.692], [-10.145, 1.008, 14.671], [-6.21, -4.895, 14.659], [-16.384, -5.889, 14.684], [-1.454, -1.325, 14.683], [-11.339, -6.361, 13.272], [-14.692, -6.73, 13.072], [-6.562, -2.747, 13.294], [-9.957, -3.18, 13.106], [-13.26, -3.607, 13.218], [-16.534, -3.903, 13.182], [-1.818, 0.802, 13.301], [-5.192, 0.474, 13.152], [-8.541, -0.031, 13.205], [-11.775, -0.356, 13.168], [-7.973, -5.869, 13.253], [-7.05, 3.179, 13.148], [-3.216, -2.273, 13.224], [-9.506, -7.137, 9.981], [-12.861, -7.534, 9.981], [-4.753, -3.569, 9.981], [-8.108, -3.965, 9.981], [-11.463, -4.362, 9.981], [-14.818, -4.758, 9.981], [0.0, 0.0, 9.981], [-3.355, -0.396, 9.981], [-6.71, -0.793, 9.981], [-10.065, -1.19, 9.981], [-13.42, -1.586, 9.981], [-5.312, 2.379, 9.981], [-8.667, 1.983, 9.981], [-9.692, -5.155, 8.493], [-13.047, -5.551, 8.493], [-4.939, -1.586, 8.493], [-8.294, -1.983, 8.493], [-11.65, -2.379, 8.493], [-15.005, -2.776, 8.493], [-11.09, -8.327, 8.493], [-3.541, 1.586, 8.493], [-6.896, 1.19, 8.493], [-10.252, 0.793, 8.493], [-6.337, -4.758, 8.493], [-16.402, -5.948, 8.493], [-1.584, -1.19, 8.493], [-11.277, -6.344, 7.0], [-14.632, -6.741, 7.0], [-6.524, -2.776, 7.0], [-9.879, -3.172, 7.0], [-13.234, -3.569, 7.0], [-16.589, -3.965, 7.0], [-1.771, 0.793, 7.0], [-5.126, 0.396, 7.0], [-8.481, 0.0, 7.0], [-11.836, -0.396, 7.0], [-7.922, -5.948, 7.0], [-7.083, 3.172, 7.0], [-3.169, -2.379, 7.0]]}, "structure_after_dft": {"cell_A": [[-7.269, 5.155, 0.0], [-10.904, -10.31, 0.0], [0.0, 0.0, 32.541]], "symbols": ["Zr", "Zr", "S", "S", "S", "S", "S", "S", "Zr", "Zr", "S", "S", "S", "S", "S", "S", "Zr", "Zr", "S", "S", "S", "S", "S", "S", "Zr", "Zr", "S", "S", "S", "S", "S", "S", "Zr", "Zr", "S", "S", "S", "S", "S", "S", "Zr", "Zr", "S", "S", "S", "S", "S", "S", "Zr", "Zr", "S", "S", "S", "S", "S", "S", "S", "S", "S", "S", "S", "S", "S", "S", "S", "S", "S", "S", "S", "Ta", "Ta", "Ta", "Ta", "Ta", "Ta", "Ta", "Ta", "Ta", "Ta", "Ta", "Ta", "Ta", "S", "S", "S", "S", "S", "S", "S", "S", "S", "S", "S", "S", "S", "S", "S", "S", "S", "S", "S", "S", "S", "S", "S", "S", "S", "S", "Ta", "Ta", "Ta", "Ta", "Ta", "Ta", "Ta", "Ta", "Ta", "Ta", "Ta", "Ta", "Ta", "S", "S", "S", "S", "S", "S", "S", "S", "S", "S", "S", "S", "S"], "positions_A": [[-14.726, -4.884, 23.769], [-12.912, -2.299, 21.029], [-14.708, -3.315, 19.433], [-12.914, -3.852, 25.345], [-14.738, -1.245, 19.465], [-12.912, -0.766, 25.368], [-14.735, -2.305, 22.885], [-12.908, 0.273, 21.934], [-11.096, -4.886, 23.779], [-9.272, -2.303, 21.044], [-11.07, -3.325, 19.465], [-9.284, -3.854, 25.358], [-11.106, -1.255, 19.48], [-9.268, -0.762, 25.37], [-11.097, -2.305, 22.902], [-9.273, 0.271, 21.937], [-11.09, 0.272, 23.804], [-9.27, 2.841, 21.026], [-11.074, 1.793, 19.477], [-9.268, 1.309, 25.369], [-11.104, 3.862, 19.447], [-9.263, 4.395, 25.346], [-11.084, 2.848, 22.901], [-9.272, 5.424, 21.902], [-7.46, -4.886, 23.796], [-5.634, -2.309, 21.037], [-7.438, -3.326, 19.459], [-5.644, -3.85, 25.369], [-7.474, -1.257, 19.498], [-5.626, -0.758, 25.361], [-7.453, -2.308, 22.908], [-5.635, 0.269, 21.922], [-7.45, 0.273, 23.798], [-5.634, 2.842, 21.012], [-7.441, 1.793, 19.464], [-5.626, 1.312, 25.357], [-7.466, 3.862, 19.446], [-5.639, 4.391, 25.339], [-7.447, 2.847, 22.887], [-5.637, 5.426, 21.895], [-3.814, 0.274, 23.782], [-2.003, 2.848, 20.994], [-3.815, 1.798, 19.437], [-1.992, 1.311, 25.344], [-3.831, 3.868, 19.413], [-2.012, 4.387, 25.344], [-3.813, 2.849, 22.872], [-2.005, 5.427, 21.901], [-0.183, 0.272, 23.768], [1.626, 2.853, 21.006], [-0.176, 1.821, 19.418], [1.633, 1.306, 25.339], [-0.194, 3.891, 19.425], [1.619, 4.385, 25.355], [-0.191, 2.849, 22.87], [1.631, 5.427, 21.919], [-9.602, -7.086, 16.091], [-12.925, -7.508, 16.116], [-4.843, -3.48, 16.111], [-8.199, -3.95, 16.062], [-11.621, -4.323, 16.214], [-14.909, -4.707, 16.207], [-0.085, -0.03, 16.2], [-3.437, -0.314, 16.039], [-6.866, -0.737, 16.206], [-10.161, -1.159, 16.181], [-13.511, -1.592, 16.232], [-5.467, 2.433, 16.225], [-8.811, 1.994, 16.284], [-9.956, -4.967, 14.652], [-13.209, -5.539, 14.66], [-5.137, -1.32, 14.662], [-8.418, -1.918, 14.669], [-11.725, -2.361, 14.666], [-15.027, -2.79, 14.663], [-11.031, -8.504, 14.676], [-3.756, 1.844, 14.686], [-7.08, 1.232, 14.662], [-10.238, 0.836, 14.682], [-6.213, -4.891, 14.709], [-16.393, -5.911, 14.673], [-1.528, -1.366, 14.663], [-11.339, -6.359, 13.229], [-14.659, -6.675, 13.066], [-6.566, -2.765, 13.264], [-9.926, -3.12, 13.113], [-13.281, -3.545, 13.148], [-16.583, -3.947, 13.12], [-1.841, 0.793, 13.304], [-5.201, 0.512, 13.138], [-8.544, 0.01, 13.126], [-11.834, -0.385, 13.132], [-7.972, -5.905, 13.283], [-7.094, 3.194, 13.123], [-3.257, -2.338, 13.236], [-9.506, -7.137, 10.243], [-12.861, -7.534, 10.243], [-4.753, -3.569, 10.243], [-8.108, -3.965, 10.243], [-11.463, -4.362, 10.243], [-14.818, -4.758, 10.243], [0.0, 0.0, 10.243], [-3.355, -0.396, 10.243], [-6.71, -0.793, 10.243], [-10.065, -1.19, 10.243], [-13.42, -1.586, 10.243], [-5.312, 2.379, 10.243], [-8.667, 1.983, 10.243], [-9.692, -5.155, 8.747], [-13.047, -5.551, 8.747], [-4.939, -1.586, 8.747], [-8.294, -1.983, 8.747], [-11.65, -2.379, 8.747], [-15.005, -2.776, 8.747], [-11.09, -8.327, 8.747], [-3.541, 1.586, 8.747], [-6.896, 1.19, 8.747], [-10.252, 0.793, 8.747], [-6.337, -4.758, 8.747], [-16.402, -5.948, 8.747], [-1.584, -1.19, 8.747], [-11.277, -6.344, 7.246], [-14.632, -6.741, 7.246], [-6.524, -2.776, 7.246], [-9.879, -3.172, 7.246], [-13.234, -3.569, 7.246], [-16.589, -3.965, 7.246], [-1.771, 0.793, 7.246], [-5.126, 0.396, 7.246], [-8.481, 0.0, 7.246], [-11.836, -0.396, 7.246], [-7.922, -5.948, 7.246], [-7.083, 3.172, 7.246], [-3.169, -2.379, 7.246]]}}], "notes_on_the_results": {"notes": ["the contact's top layer has distorted, by up to 0.27 Å, as in a charge density wave that fits this cell or by the sheet's pull, while the slab's bottom was held flat, so the barriers include any change that this makes in the contact"]}, "run_times": ["starting structure from the learned potential PET-MAD (134 atoms): 87 s on 16 vCPUs (Intel Xeon).", "r²SCAN+rVV10 relaxation in our DFT code (134 atoms): 1,362 s on 60 vCPUs (Intel Xeon).", "r²SCAN+rVV10 single point in our DFT code (134 atoms): 123 s on 60 vCPUs (AMD EPYC).", "r²SCAN+rVV10 single points on the whole and its two parts in our DFT code (134 atoms): 169 s on 60 vCPUs (Intel Xeon).", "single point in r²SCAN+rVV10, in our DFT code (78 atoms): 174 s on 16 vCPUs (Intel Xeon)."]}